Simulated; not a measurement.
{"formula": "GdAl", "space_group": "Pbcm", "property": "orbital make-up of the electronic states", "method": {"name": "r²SCAN, with Löwdin's projections of the states", "program": "our DFT code", "known_error": "In our tests on 61 crystals, our DFT code and VASP agreed within 0.05 eV on a centre and 1 point on a share nine times in ten, but another choice of orbitals often changes a share by 10 to 60% of itself, and typically moves a centre by 0.1 eV, or by 0.3 for an early metal's d and 0.7 for a metal's p."}, "notes": ["Our DFT code projects the states on free atoms' orbitals, made orthogonal by Löwdin's method, and our own script averages over energy, so counts and shares are approximate.", "A shell's centre is the mean energy of the middle 80% of its filled states, over all its element's atoms, and its marks are the means around their 10% and 90% points. Its count includes its share of the bonds, so a formally empty shell has one too.", "r²SCAN puts Gd's filled 4f states about 3 eV too high, and its empty ones too low.", "Energies are from the Fermi level, and states are counted down to −12 eV, or −17 for Gd 5d and Al 3p. A shell may have gaps between its marks, so its centre is a mean and needn't be a level. Weight in a distant band can pull a mark far out, and the centre too.", "Densities of states are of both spins, and are converged to about 5%, except beside narrow peaks and in dips. Those at the Fermi level are averaged over about 0.1 eV, so beside a steep edge they take in its tail.", "The rest of the states lies in shells that aren't named, such as most elements' outer s, or in no orbital, as between the atoms. Most metals' empty p shells aren't projected on, so their neighbours' counts and shares take in part of that weight.", "The d shell of Gd is wide enough to take in part of the neighbours' states, so its weight in the filled states and at the Fermi level can be too high.", "These states are calculated without spin–orbit coupling, which would split Gd 4f.", "The remaining notes are on the crystal's structure and ground state.", "r²SCAN can choose the wrong magnetic order in a metal."], "caution": "The crystal's structure or ground state is in some doubt; see the notes after the results.", "structure": {"cell": {"a": 5.93, "b": 11.573, "c": 5.637}, "sites": [["Gd", "4d", 0.1087, 0.1672, 0.25], ["Gd", "4d", 0.3442, 0.4811, 0.25], ["Al", "4c", 0.5873, 0.25, 0], ["Al", "4d", 0.1557, 0.9002, 0.25]], "relaxed_in": "r²SCAN", "starting_structure": "a calculated one from the Open Quantum Materials Database"}, "values": {"filled_shells": {"Gd 5d": {"electrons_per_atom": 2.2, "centre_eV": -1.61, "lower_mark_eV": -4.6, "upper_mark_eV": -0.3}, "Gd 4f": {"electrons_per_atom": 7.0, "centre_eV": -5.35, "lower_mark_eV": -5.4, "upper_mark_eV": -5.3}, "Al 3p": {"electrons_per_atom": 2.3, "centre_eV": -2.21, "lower_mark_eV": -5.5, "upper_mark_eV": -0.5}}, "states_at_the_fermi_level_per_eV_per_atom": 0.58, "mean_states_per_eV_per_atom_in_ranges_from_the_fermi_level": {"−1.5 to 0 eV": 0.76, "−0.3 to 0 eV": 0.49, "0 to 0.3 eV": 0.69, "0 to 1.5 eV": 0.77}, "shares_at_the_fermi_level_percent": {"Gd 5d": 67, "Al 3p": 22, "Gd 4f": 2, "the rest": 8}, "states_at_the_fermi_level_per_eV_per_atom_of_its_element": {"Gd 5d": 0.78, "Gd 4f": 0.025, "Al 3p": 0.26}}, "ground_state": {"method": "r²SCAN", "program": "our DFT code", "energy_above_hull_meV_per_atom": 26, "magnetic_order": "ferromagnetic", "kind_of_order_is_decided_in_this_method": false}, "notes_on_the_results": {"notes": ["Within 1.5 eV of the Fermi level the density of states, per eV and atom and averaged over about 0.1 eV, is highest (2.16) at the upper end of that range. Within 1.5 eV of the Fermi level it is lowest (0.41) at +0.70 eV.", "The remaining notes are on the crystal's structure and ground state.", "The magnetic order is undecided, since the lowest states are too close to rank with confidence."]}, "run_times": {"this_property": ["Our DFT code, r²SCAN single point with density of states (16 atoms, 126 k-points, 792-point k-mesh for the density of states, spin-polarised): 2.5 min on 16 vCPUs (AMD EPYC)."]}}